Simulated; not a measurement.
{"formula": "KGa(SeO4)2", "space_group": "C2/m", "property": "relaxed structure and formation energy", "method": {"name": "r²SCAN", "program": "dft", "known_error": "On oxides and halides in our tests, it missed measured formation enthalpies by 0.07 eV per atom and volumes by 1% on average. Its competing phases and elements may have used any of our builds. Put on one zero, their energies agreed within 0.13 meV per atom in nine of ten, but about one magnetic run in fifty ended in another state."}, "notes": ["A learned potential took the relaxation's first steps, and DFT finished it. No distortion of lower symmetry was looked for, except any that an order of spins or orbitals brings, so the crystal may be unstable against one.", "The hull is built from a list of measured and predicted phases of these elements, in the same method. Most of those were relaxed by a learned potential and then loosely by DFT, which in a few left the potential's cell as it was.", "A label such as O1 counts that element's sites, in the structure's order.", "The formation energy is relative to bcc K, α-Ga, trigonal Se and O₂ molecules.", "Our list of phases has no other structure of this formula, so none was compared.", "The gap in r²SCAN is typically 20 to 30% too narrow, by our tests."], "structure": {"cell": {"a": 8.226, "b": 5.373, "c": 7.944, "beta": 95.74}, "sites": [["K", "2a", 0, 0, 0], ["Ga", "2c", 0, 0, 0.5], ["Se", "4i", 0.3753, 0, 0.698], ["O", "4i", 0.2363, 0, 0.5335], ["O", "4i", 0.3111, 0, 0.8831], ["O", "8j", 0.0066, 0.2515, 0.3181]], "relaxed_in": "r²SCAN", "before_relaxation": {"source": "a calculated one, made by putting other elements into a structure from the Materials Project or the Crystallography Open Database and relaxing it with the learned potential PET-OMat", "space_group": "C2/m", "cell": {"a": 8.456, "b": 5.446, "c": 8.195, "beta": 94.08}, "sites": [["K", "2a", 0, 0, 0], ["Ga", "2c", 0, 0, 0.5], ["Se", "4i", 0.368, 0, 0.6954], ["O", "4i", 0.2333, 0, 0.5349], ["O", "4i", 0.303, 0, 0.8792], ["O", "8j", 0.0139, 0.2504, 0.3201]]}}, "values": {"formation_energy_eV_per_atom": -1.231, "energy_above_hull_meV_per_atom": 0, "cohesive_energy_eV_per_atom": 3.85, "band_gap_eV": 3.75, "gap_is_direct": false, "least_direct_gap_eV": 3.88, "density_g_per_cm3": 3.75, "volume_Å3_per_atom": 14.55, "magnetic_order": "none", "dimensions_of_bonding": 3, "is_polar": false, "nearest_neighbours_Å": {"Se–O": 1.61, "Ga–O": 1.94, "K–O": 2.81}, "neighbours": {"K": "10 O (2 at 2.81, 4 at 2.86 and 4 at 3.19 Å)", "Ga": "6 O (2 at 1.94 and 4 at 1.98 Å) [GaO₆ octahedron, angles 86 to 94°]", "Se": "4 O (1 at 1.61, 1 at 1.65 and 2 at 1.66 Å) [SeO₄ tetrahedron, angles 107 to 117°]", "O1": "1 Se at 1.65 Å and 1 Ga at 1.94 Å (Se–O–Ga 136°)", "O2": "1 Se at 1.61 Å and 3 K (1 at 2.81 and 2 at 3.19 Å)", "O3": "1 Se at 1.66 Å, 1 Ga at 1.98 Å (Se–O–Ga 131°) and 1 K at 2.86 Å"}, "shortest_distances_of_other_pairs_Å": {"K–Ga": 3.97}, "lowest_mixture_of_other_formulas": [{"formula": "Ga2(SeO4)3", "space_group": "R-3", "share_of_atoms": 0.472, "formation_energy_eV_per_atom": -1.039, "structure_is_by_analogy": true}, {"formula": "K2Se2O7", "space_group": "C2/c", "share_of_atoms": 0.458, "formation_energy_eV_per_atom": -1.212, "structure_is_from": "the Materials Project"}, {"formula": "Ga2O3", "space_group": "C2/m", "share_of_atoms": 0.069, "formation_energy_eV_per_atom": -2.087, "structure_is_from": "the Materials Project"}], "energy_above_that_mixture_meV_per_atom": -40}, "notes_on_the_results": {"notes": ["Through its 6 O, Ga shares corners with 6 Se. Through its 4 O, Se shares corners with 3 Ga. That count leaves out K.", "The relaxed crystal is itself among the listed phases, one from OQMD.", "No moments survive from a start with parallel spins.", "The band gap is indirect, from the zone-boundary point k = (1, 0, 0) to Γ. The least direct gap lies at Γ. Here k is in the reciprocal axes of the conventional cell."]}, "run_times": {"relaxation_and_ground_state": ["The learned potential PET-MAD, first guess at the structure, which DFT may not use (12 atoms): 12 s on 4 vCPUs (AMD EPYC).", "r²SCAN single point, 2 runs (12 atoms): 12 s (63 k-points, spin-polarised) and 19 s (240 k-points) on 4 vCPUs (Intel Xeon).", "r²SCAN relaxation (12 atoms, 63 k-points, 6 steps): 12 s on 4 vCPUs (AMD EPYC).", "r²SCAN single point with band energies (12 atoms, 63 k-points, bands at 116 k-points): 7 s on 16 vCPUs (AMD EPYC).", "r²SCAN single point with band energies (12 atoms, 63 k-points, bands at 16 k-points): 9 s on 4 vCPUs (Intel Xeon).", "Together these used 6.1 vCPU-minutes."]}}